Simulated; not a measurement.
{"formula": "BaGeTe3", "space_group": "C2/m", "property": "relaxed structure and formation energy", "method": {"name": "r²SCAN+rVV10", "program": "dft"}, "notes": ["A learned potential took the relaxation's first steps, and DFT finished it. No distortion of lower symmetry was looked for, except any that an order of spins or orbitals brings, so the crystal may be unstable against one.", "The values with spin–orbit coupling rest on a further run, with no atom moved. All the others leave it out.", "The hull is built from a list of measured and predicted phases of these elements, in the same method. Most of those were relaxed by a learned potential and then loosely by DFT, which in a few left the potential's cell as it was.", "A label such as Te1 counts that element's sites, in the structure's order.", "The formation energy is relative to bcc Ba, diamond Ge and trigonal Te.", "Our list of phases has no other structure of this formula, so none was compared.", "Without spin–orbit coupling, a narrow gap in r²SCAN+rVV10 of a compound of Sb, Te, Hg or Tl can be too wide as well as too narrow.", "With spin–orbit coupling a gap in r²SCAN+rVV10 is usually too narrow, so it needn't be nearer the real one than the gap without."], "caution": "Some of these results are doubtful; see the notes after them.", "structure": {"cell": {"a": 12.859, "b": 10.406, "c": 5.399, "beta": 92.04}, "sites": [["Ba", "4i", 0.1939, 0, 0.7737], ["Ge", "4g", 0, 0.3317, 0], ["Te", "4i", 0.3915, 0, 0.249], ["Te", "8j", 0.1363, 0.2125, 0.2672]], "relaxed_in": "r²SCAN+rVV10", "before_relaxation": {"source": "a calculated one from the Alexandria database", "space_group": "C2/m", "cell": {"a": 13.386, "b": 10.483, "c": 5.414, "beta": 93.51}, "sites": [["Ba", "4i", 0.1995, 0, 0.7819], ["Ge", "4g", 0, 0.3314, 0], ["Te", "4i", 0.396, 0, 0.2511], ["Te", "8j", 0.14, 0.2163, 0.2723]]}}, "values": {"formation_energy_eV_per_atom": -0.827, "energy_above_hull_meV_per_atom": 98, "cohesive_energy_eV_per_atom": 3.59, "band_gap_eV": 0.63, "gap_is_direct": false, "least_direct_gap_eV": 0.64, "density_g_per_cm3": 5.45, "volume_Å3_per_atom": 36.1, "magnetic_order": "none", "formation_energy_with_spin_orbit_eV_per_atom": -0.824, "band_gap_with_spin_orbit_eV": 0.49, "least_direct_gap_with_spin_orbit_eV": 0.51, "dimensions_of_bonding": 3, "is_polar": false, "nearest_neighbours_Å": {"Ge–Te": 2.55, "Ba–Te": 3.55}, "neighbours": {"Ba": "8 Te at 3.55 to 3.87 Å", "Ge": "4 Te (2 at 2.55 and 2 at 2.64 Å) [GeTe₄ tetrahedron, angles 97 to 122°]", "Te1": "2 Ge at 2.64 Å (83° apart) and 2 Ba at 3.55 and 3.87 Å", "Te2": "1 Ge at 2.55 Å and 3 Ba (1 at 3.56, 1 at 3.57 and 1 at 3.71 Å)"}, "shortest_distances_of_other_pairs_Å": {"Ge–Ge": 3.5}, "lowest_mixture_of_other_formulas": [{"formula": "Ba2Ge2Te5", "space_group": "Pna2_1", "share_of_atoms": 0.9, "formation_energy_eV_per_atom": -1.027, "structure_is_from": "the Materials Project"}, {"formula": "Te", "share_of_atoms": 0.1}], "energy_above_that_mixture_meV_per_atom": 98}, "notes_on_the_results": {"notes": ["With a gap as narrow as this crystal's, r²SCAN+rVV10 can put the wrong valley lowest, as it does in Ge.", "Through its 8 Te, Ba shares faces with 2 Ba, edges with 4 Ba and 2 Ge, and corners with 6 Ge. Through its 4 Te, Ge shares edges with 2 Ba and 1 Ge, and corners with 6 Ba.", "No moments survive from a start with parallel spins.", "The band gap is indirect, from Γ to a point near k = (0, 0.08, 0). At their nearest, the two edges' k-points lie 0.05 Å⁻¹ apart. The least direct gap lies at a point near k = (0, 0.08, 0). Here k is in the reciprocal axes of the conventional cell."], "on_the_method": {"known_error": "On compounds with a large volume per atom in our tests, it missed measured formation enthalpies by 0.06 eV per atom and volumes by 1.7% on average. Its competing phases and elements may have used any of our builds. Put on one zero, their energies agreed within 0.13 meV per atom in nine of ten, but about one magnetic run in fifty ended in another state."}}, "run_times": {"relaxation_and_ground_state": ["The learned potential PET-MAD, first guess at the structure, which DFT may not use (10 atoms): 11 s on 4 vCPUs (AMD EPYC).", "r²SCAN+rVV10 single point, 2 runs (10 atoms): 9 s (32 k-points) and 18 s (30 k-points, spin-polarised) on 4 vCPUs (AMD EPYC).", "r²SCAN+rVV10 relaxation, 2 runs (10 atoms): 10 s (120 k-points, 2 steps) and 17 s (54 k-points, 9 steps) on 16 vCPUs (AMD EPYC).", "r²SCAN+rVV10 single point with band energies, 2 runs (10 atoms, 75 k-points): 7 s (bands at 20 k-points) and 16 s (bands at 125 k-points) on 16 vCPUs (AMD EPYC).", "r²SCAN+rVV10 single point with band energies (10 atoms, 75 k-points, bands at 9 k-points): 14 s on 4 vCPUs (AMD EPYC).", "r²SCAN+rVV10+SOC single point with band energies, 2 runs (10 atoms, 32 k-points): 13 s (bands at 11 k-points) and 17 s (with a search for the band edges over many further k-points) on 16 vCPUs (AMD EPYC).", "Together these used 25 vCPU-minutes."]}}